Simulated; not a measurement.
{"formula": "Y3InTe", "space_group": "P2_1/m", "property": "electric field gradients and quadrupole couplings", "method": {"name": "r²SCAN+rVV10", "program": "dft", "known_error": "In our tests on 74 crystals, 83 quadrupole couplings of various elements lay typically 10% from the measured ones, and within 25% four times in five, though small ones can be far off."}, "notes": ["The gradients are for atoms at rest. Vzz is the tensor's principal value of largest size. A coupling is the size of eQVzz/h, for the isotope's tabulated quadrupole moment Q (Stone, IAEA, INDC(NDS)-0833, 2021). A site's number counts its element's sites in the structure's order.", "Spin–orbit coupling is left out, which can move the gradients at and beside In and Te. In our tests it moved some heavy elements' by next to nothing, and Bi's in Bi₂Se₃ by over half."], "caution": "Some of these results are doubtful; see the notes after them.", "values": {"sites": {"Y1": {"Vzz_1e21_V_per_m2": -5.31, "asymmetry": 0.98}, "Y2": {"Vzz_1e21_V_per_m2": -2.08, "asymmetry": 0.86}, "Y3": {"Vzz_1e21_V_per_m2": 5.35, "asymmetry": 0.12}, "In": {"Vzz_1e21_V_per_m2": -12.7, "asymmetry": 0.88, "Vzz_axis": "along b", "isotope": "115In", "quadrupole_coupling_size_MHz": 237, "highest_NQR_line_MHz": 36.9}, "Te": {"Vzz_1e21_V_per_m2": 6.81, "asymmetry": 0.61}}}, "structure": {"cell": {"a": 7.018, "b": 4.633, "c": 9.107, "beta": 96.52}, "sites": [["Y", "2e", 0.0042, 0.25, 0.2278], ["Y", "2e", 0.5157, 0.25, 0.1788], ["Y", "2e", 0.6952, 0.25, 0.5569], ["In", "2e", 0.2321, 0.25, 0.6515], ["Te", "2e", 0.7669, 0.25, 0.9138]], "relaxed_in": "r²SCAN+rVV10", "starting_structure": "a calculated one from the Alexandria database"}, "ground_state": {"method": "r²SCAN+rVV10", "program": "dft", "energy_above_hull_meV_per_atom": 93, "magnetic_order": "none"}, "notes_on_the_results": {"notes": ["By Löwdin's projections, In's p orbital along the axis of Vzz holds 0.96 electrons, and the two across it 0.89 each on average. These counts move charge from anions to cations, so they compare only between sites with like neighbours, and to about 0.03 electron. In our tests an imbalance of under 0.2 electron followed the gradient poorly.", "At Y1, Y2, Y3 and Te, a coarser mesh of k-points may change the gradient by up to a quarter, or by 0.04 × 10²¹ V/m² where it is small.", "Where the asymmetry is near 1, Vzz's sign and axis say little."]}, "run_times": {"this_property": ["r²SCAN+rVV10 single point with electric field gradients, 2 runs (10 atoms): 26 s (630 k-points) and 46 s (1,386 k-points) on 16 vCPUs (AMD EPYC).", "r²SCAN+rVV10 single point (10 atoms, 294 k-points): 20 s on 16 vCPUs (Intel Xeon).", "Together these used 25 vCPU-minutes."]}}